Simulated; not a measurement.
{"formula": "Cr2F7", "space_group": "Imma", "property": "electronic permittivity and Born charges", "method": {"name": "HSE06 perturbation theory, with the ions held, on the structure from r²SCAN+U (U = 1 eV on Cr), in its magnetic order and averaged over that order's domains", "program": "dft", "known_error": "In our tests of HSE06 on 15 magnetic insulators, beside four in which it gave no value or didn't finish, the electronic permittivity was typically 6% from the measured one, and no crystal's mean error was much over 10%, except in two compounds of Eu, whose values were 20 and 51% too high."}, "notes": ["The indices and the reflectance, at normal incidence, hold well below the gap and above the vibrations, and the polarisability is by Clausius and Mossotti's relation. A single permittivity is a mean over directions, and the single index and the reflectance follow from the mean electronic permittivity. The principal indices are listed lowest first, and the birefringence is their spread.", "Tensors have x along a and y in the plane of a and b, and a Born tensor is that of the atom at its site's listed position, with a row for each direction of the field. An element's sites are numbered in the structure's order.", "The structure's stability wasn't tested in HSE06.", "The remaining notes are on the crystal's structure and ground state.", "In our tests on five chlorides and bromides, the gap in r²SCAN with a U was up to 1.5 eV too narrow. We have tested no fluoride, whose gap may be several eV too narrow.", "r²SCAN+U can choose the wrong magnetic order, or give one to a crystal that really has none."], "caution": "Some of these results are doubtful; see the notes after them.", "values": {"electronic_permittivity": 2.45, "refractive_index": 1.56, "principal_refractive_indices": [1.552, 1.567, 1.575], "birefringence": 0.023, "reflectance_below_the_gap": 0.048, "electronic_polarisability_Å3_per_formula_unit": 9.35, "electronic_permittivity_tensor": [[2.41, 0, 0], [0, 2.48, 0], [0, 0, 2.46]], "born_charges_e": [{"site": "Cr1", "mean": 4.11, "tensor": [[3.92, 0, 0], [0, 4.36, 0.28], [0, 0.86, 4.06]]}, {"site": "Cr2", "mean": 3.58, "tensor": [[3.91, 0, 0.69], [0, 3.85, 0], [0.41, 0, 2.98]]}, {"site": "F1", "mean": -1.18, "tensor": [[-2.43, 0, 0], [0, -0.55, 0], [0, 0, -0.55]]}, {"site": "F2", "mean": -0.88, "tensor": [[-0.56, 0, 0], [0, -0.53, 0.18], [0, 0.19, -1.56]]}, {"site": "F3", "mean": -1.19, "tensor": [[-1.07, -0.82, -0.45], [-0.79, -1.65, -0.69], [-0.43, -0.71, -0.84]]}]}, "structure": {"cell": {"a": 7.162, "b": 10.532, "c": 6.381}, "sites": [["Cr", "4a", 0, 0, 0], ["Cr", "4c", 0.25, 0.25, 0.25], ["F", "4e", 0, 0.25, 0.3508], ["F", "8h", 0, 0.0372, 0.7345], ["F", "16j", 0.1863, 0.1235, 0.047]], "relaxed_in": "r²SCAN+U (U = 1 eV on Cr)", "starting_structure": "a guess, made by putting other elements into another crystal's structure, and relaxing or resizing it with learned potentials"}, "ground_state": {"method": "r²SCAN+U", "program": "dft", "energy_above_hull_meV_per_atom": 26, "magnetic_order": "antiferromagnetic"}, "notes_on_the_results": {"notes": ["Where the gap without exact exchange is narrow or closed, as it is here, HSE06's electronic permittivity can be far off.", "The remaining notes are on the crystal's structure and ground state.", "Another structure of this formula, one built by analogy with a form of Mn₂F₇, in space group P2_1, lies 19 meV per atom below the crystal."]}, "run_times": {"this_property": ["HSE06 single point (36 atoms, 18 k-points, spin-polarised): 49 min on 16 vCPUs (AMD EPYC).", "HSE06 DFPT permittivity and Born charges with their ground state (36 atoms, 18 k-points, further k-points of its own for the field's response, spin-polarised): 12 min on 32 vCPUs (AMD EPYC).", "Together these used 20 vCPU-hours."]}}